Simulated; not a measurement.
{"formula": "Sm2NBr2Cl", "space_group": "C2/m", "property": "relaxed structure and formation energy", "method": {"name": "r²SCAN+rVV10", "program": "our DFT code"}, "notes": ["A learned potential took the relaxation's first steps, and DFT finished it. No distortion of lower symmetry was looked for, except any that an order of spins or orbitals brings, so the crystal may be unstable against one.", "The hull is built from a list of measured and predicted phases of these elements, in the same method. Most of those were relaxed by a learned potential and then loosely by DFT, which in a few left the potential's cell as it was.", "A label such as Sm1 counts that element's sites, in the structure's order.", "Our list of phases has no other structure of this formula, so none was compared.", "Sm is calculated as trivalent, with its 4f electrons held in the core, so their moment and levels are left out. Its PAW file is pslibrary's, regenerated with an added f projector that was set by agreement with VASP.", "Holding 4f in the core leaves false steps in formation energy from one lanthanide to the next. The energy above the hull mostly cancels these steps. A frozen 4f shell overstates the lanthanides' contraction. In our r²SCAN tests against measured cells, insulators' volumes were typically 2% too large with Pr or Nd and 1 to 2% too small with Dy to Tm, against 0.5% too large with Y, La or Lu. Sm's empty 4f level may really lie below the conduction band, and narrow the gap.", "The gap in r²SCAN+rVV10 is usually too narrow, unless a real 4f level lies inside it."], "structure": {"cell": {"a": 15.895, "b": 3.963, "c": 10.682, "beta": 117.89}, "sites": [["Sm", "4i", 0.0896, 0, 0.4511], ["Sm", "4i", 0.3655, 0, 0.2117], ["N", "4i", 0.0735, 0, 0.6546], ["Br", "4i", 0.1573, 0, 0.0212], ["Br", "4i", 0.4427, 0, 0.7691], ["Cl", "4i", 0.2772, 0, 0.392]], "relaxed_in": "r²SCAN+rVV10", "before_relaxation": {"source": "a calculated one from the Open Quantum Materials Database", "space_group": "C2/m", "cell": {"a": 16.939, "b": 3.982, "c": 11.032, "beta": 120.36}, "sites": [["Sm", "4i", 0.0837, 0, 0.455], ["Sm", "4i", 0.3655, 0, 0.2124], ["N", "4i", 0.0733, 0, 0.6547], ["Br", "4i", 0.1629, 0, 0.0199], ["Br", "4i", 0.45, 0, 0.7631], ["Cl", "4i", 0.2866, 0, 0.3915]]}}, "values": {"formation_energy_eV_per_atom": -2.252, "energy_above_hull_meV_per_atom": 8, "band_gap_eV": 2.01, "gap_is_direct": false, "least_direct_gap_eV": 2.65, "density_g_per_cm3": 5.7, "volume_Å3_per_atom": 24.78, "magnetic_order_without_4f_moments": "none", "dimensions_of_bonding": 3, "is_polar": false, "nearest_neighbours_Å": {"Sm–N": 2.29, "Sm–Cl": 2.81, "Sm–Br": 2.93}, "neighbours": {"Sm1": "2 N at 2.29 and 2.30 Å (82° apart), 3 Cl (2 at 2.81 and 1 at 3.32 Å) and 2 Br at 2.93 Å", "Sm2": "2 N at 2.37 Å (114° apart), 1 Cl at 2.87 Å and 4 Br (1 at 2.96, 1 at 2.97 and 2 at 3.07 Å)", "N": "4 Sm (1 at 2.29, 1 at 2.30 and 2 at 2.37 Å)", "Br1": "3 Sm (1 at 2.97 and 2 at 3.07 Å)", "Br2": "3 Sm (2 at 2.93 and 1 at 2.96 Å)", "Cl": "4 Sm (2 at 2.81, 1 at 2.87 and 1 at 3.32 Å)"}, "shortest_distances_of_other_pairs_Å": {"Sm–Sm": 3.46}, "lowest_mixture_of_other_formulas": [{"formula": "Sm2NBr3", "space_group": "P-1", "share_of_atoms": 0.667, "formation_energy_eV_per_atom": -2.127, "structure_is_by_analogy": true}, {"formula": "Sm2NCl3", "space_group": "Pbcn", "share_of_atoms": 0.333, "formation_energy_eV_per_atom": -2.523, "structure_is_by_analogy": true}], "energy_above_that_mixture_meV_per_atom": 8}, "notes_on_the_results": {"notes": ["Through its 2 N, 2 Br and 3 Cl, Sm1 shares edges with 9 Sm, and a corner with 1 Sm. Through its 2 N, 4 Br and 1 Cl, Sm2 shares edges with 8 Sm, and a corner with 1 Sm.", "The crystal's strongest bonds, judged by their lengths, formed layers before its relaxation, and now form a three-dimensional network. A bond that joins them, Sm–Cl, has shortened from 3.84 to 3.32 Å.", "The formation energy is relative to rhombohedral Sm, N₂ molecules, solid Br₂ and Cl₂ molecules.", "No moments survive from a start with parallel spins.", "The band gap is indirect, from a point near k = (0.01, 0.5, 0.49) to the zone-boundary point k = (1, 0, 0). The least direct gap lies at Γ. Here k is in the reciprocal axes of the conventional cell."], "on_the_method": {"known_error": "On compounds with a large volume per atom in our tests, it missed measured formation enthalpies by 0.06 eV per atom and volumes by 1.7% on average. Its competing phases and elements may have used any of our builds. Put on one zero, their energies agreed within 0.13 meV per atom in nine of ten, but about one magnetic run in fifty ended in another state."}}, "run_times": {"relaxation_and_ground_state": ["The learned potential PET-OMat, first guess at the structure, which DFT may not use (12 atoms): 8 s on 4 vCPUs (Intel Xeon).", "Our DFT code, r²SCAN+rVV10 single point (12 atoms, 36 k-points, spin-polarised): 10 s on 4 vCPUs (AMD EPYC).", "Our DFT code, r²SCAN+rVV10 single point (12 atoms, 144 k-points): 9 s on 16 vCPUs (Intel Xeon).", "Our DFT code, r²SCAN+rVV10 relaxation, 2 runs (12 atoms, 36 k-points): 7 s (2 steps) and 8 s (8 steps) on 16 vCPUs (Intel Xeon).", "Our DFT code, r²SCAN+rVV10 single point with band energies, 2 runs (12 atoms, 36 k-points): 7 s (bands at 54 k-points) and 9 s (bands at 99 k-points) on 16 vCPUs (Intel Xeon).", "Our DFT code, r²SCAN+rVV10 single point with band energies (12 atoms, 36 k-points, bands at 15 k-points): 5 s on 4 vCPUs (AMD EPYC).", "Together these used 12 vCPU-minutes."]}}